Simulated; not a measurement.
{"material": "amorphous Zn₀.₇Be₀.₃O₀.₆₁N₀.₂₆ on Ge", "family": "amorphous insulators on silicon, germanium and other cubic channels", "design": {"channel": "Ge", "host": "Zn", "guest": "Be", "share": 0.3, "nitrogen": 0.3}, "what": "one cell of amorphous Zn₀.₇Be₀.₃O₀.₆₁N₀.₂₆", "formula": "Be25Zn58N22O50", "method": "Quenched from the melt with the learned potential PET-MAD, which also gave the vibrations, and relaxed with its cell in r²SCAN (our DFT code). The gap with vibrations is from one snapshot, so its difference from the gap at rest is noisy. A gap is at Γ. It passes over one filled level for every 20 anions, and up to as many empty ones that are spread over fewer than ten atoms. The optical permittivity is from r²SCAN in VASP.", "check_against_measurements": {"summary": "This method failed its check, against internal photoemission from one group on 12 channels and photoemission from seven groups on silicon. Between channels, a change in the insulator's conduction edge over the channel's valence edge was 0.68 eV off (root mean square), where 0.5 was allowed and predicting no change gives 0.70. A change of insulator was 0.69 eV off for electrons, against 0.64, and 0.87 for holes, against 0.92. Without silica, both were about twice as far off as predicting no change. Against internal photoemission, the conduction edges of insulators other than silica lay 0.5 eV too low on silicon, on average, and 0.5 eV too high on germanium. Barriers for holes were 0.7 eV too high on average, and Al₂O₃'s and HfO₂'s on silicon 0.9 to 2.3 eV too high. Nine of the alloy channels weren't compared, SiGe among them. The channel's gap, which the barrier for electrons subtracts, is unchecked, as are the density, the permittivity and the bonds.", "properties": {}}, "caveats": ["By our own rule, a cell is partly crystallised if its cations' strongest Bragg peak is over half a perfect crystal's. Glassy ones have 0.15 to 0.4 of it, and some lie between.", "The hybrid's gaps of these glasses can miss those of real films by about 2 eV either way. Silica's is 9.9 eV against a measured 8.9 (Afanas'ev and Stesmans, 2000)."], "quench_ps": 15.6, "partly_crystallised": false, "density_g_cm3": 4.478, "optical_permittivity_zz": 4.289, "gap_ev": {"r2scan": 1.486, "hse06": 2.451, "dielectric_dependent_pbe0": 3.034, "dielectric_dependent_pbe0_with_vibrations": 2.878}, "cations": {"Be": {"anions_around": 3.28, "median_bond_angstrom": 1.591}, "Zn": {"anions_around": 3.328, "median_bond_angstrom": 1.952}}, "largest_force_left_ev_angstrom": 0.064, "structure_from_learned_potential": {"lattice_angstrom": [[12.388, 0.0, 0.0], [0.0, 12.388, 0.0], [0.0, 0.0, 12.388]], "sites_fractional": [["Be", 0.3341, 0.6493, 0.7415], ["Zn", 0.8203, 0.281, 0.6322], ["Be", 0.4706, 0.3413, 0.8772], ["N", 0.6904, 0.9572, 0.2146], ["O", 0.774, 0.1459, 0.7156], ["O", 0.0659, 0.0228, 0.046], ["Zn", 0.4604, 0.6857, 0.5932], ["Zn", 0.6545, 0.1517, 0.2258], ["N", 0.381, 0.0784, 0.5105], ["Zn", 0.6963, 0.4007, 0.8099], ["Be", 0.5969, 0.3096, 0.5781], ["N", 0.7073, 0.892, 0.765], ["O", 0.9325, 0.669, 0.2413], ["O", 0.5455, 0.4667, 0.3494], ["Zn", 0.4031, 0.1027, 0.1404], ["O", 0.4511, 0.8443, 0.6207], ["O", 0.8916, 0.59, 0.0452], ["Zn", 0.4234, 0.1442, 0.375], ["Be", 0.318, 0.2958, 0.7571], ["Be", 0.8658, 0.5725, 0.2903], ["Be", 0.5748, 0.9864, 0.2871], ["O", 0.6459, 0.0363, 0.9795], ["Zn", 0.7129, 0.6352, 0.509], ["Zn", 0.9364, 0.0934, 0.0838], ["Zn", 0.7566, 0.9327, 0.9043], ["Zn", 0.5632, 0.9244, 0.7154], ["O", 0.1126, 0.0484, 0.6326], ["Zn", 0.815, 0.9061, 0.1304], ["O", 0.4748, 0.6316, 0.982], ["Be", 0.9791, 0.8238, 0.9801], ["N", 0.1513, 0.3572, 0.4843], ["Zn", 0.9809, 0.1476, 0.2897], ["O", 0.3844, 0.5163, 0.4779], ["Be", 0.8922, 0.3487, 0.2881], ["O", 0.7973, 0.5605, 0.4022], ["Be", 0.0892, 0.9792, 0.932], ["Zn", 0.1216, 0.9723, 0.3186], ["Zn", 0.0701, 0.3161, 0.9308], ["Zn", 0.4494, 0.3745, 0.2774], ["Be", 0.898, 0.8975, 0.468], ["N", 0.2784, 0.1944, 0.1144], ["O", 0.4644, 0.031, 0.7732], ["N", 0.1549, 0.6274, 0.4047], ["Zn", 0.4416, 0.7785, 0.2094], ["Zn", 0.0474, 0.3489, 0.1588], ["Zn", 0.137, 0.1517, 0.7562], ["O", 0.5606, 0.6352, 0.4865], ["O", 0.0651, 0.7507, 0.6586], ["Zn", 0.1734, 0.5153, 0.102], ["Zn", 0.2004, 0.8125, 0.8627], ["O", 0.5732, 0.9241, 0.3944], ["Zn", 0.1745, 0.4178, 0.625], ["Be", 0.3168, 0.8309, 0.6331], ["N", 0.0224, 0.2399, 0.8123], ["N", 0.0923, 0.1007, 0.3884], ["O", 0.5583, 0.4246, 0.5631], ["O", 0.6288, 0.6977, 0.2972], ["Zn", 0.8362, 0.5192, 0.6589], ["Be", 0.9542, 0.6754, 0.1197], ["O", 0.244, 0.8663, 0.5198], ["Zn", 0.5104, 0.0874, 0.9107], ["Zn", 0.264, 0.2947, 0.2276], ["Zn", 0.5778, 0.2938, 0.0707], ["Zn", 0.2408, 0.0291, 0.5438], ["O", 0.4512, 0.6096, 0.7335], ["Be", 0.8067, 0.512, 0.099], ["Be", 0.7817, 0.2292, 0.4359], ["O", 0.8435, 0.4029, 0.0529], ["O", 0.253, 0.6475, 0.8399], ["O", 0.9146, 0.441, 0.5417], ["Zn", 0.4723, 0.5004, 0.0508], ["O", 0.7558, 0.5402, 0.2063], ["O", 0.0353, 0.7506, 0.065], ["Zn", 0.2321, 0.4684, 0.8482], ["Be", 0.7262, 0.1291, 0.0135], ["O", 0.3319, 0.3739, 0.6566], ["Be", 0.3825, 0.8943, 0.0222], ["N", 0.7102, 0.2258, 0.1021], ["O", 0.3914, 0.0165, 0.0036], ["O", 0.2759, 0.8291, 0.0002], ["Be", 0.6776, 0.6411, 0.1978], ["N", 0.8286, 0.3914, 0.745], ["N", 0.4082, 0.7265, 0.3427], ["Zn", 0.0073, 0.3203, 0.512], ["Zn", 0.1991, 0.1042, 0.0273], ["Zn", 0.9826, 0.3897, 0.76], ["Be", 0.8228, 0.2915, 0.1113], ["Be", 0.6569, 0.1557, 0.6404], ["Zn", 0.1687, 0.7111, 0.5351], ["O", 0.9802, 0.808, 0.4484], ["O", 0.7531, 0.1261, 0.3565], ["Zn", 0.7852, 0.9887, 0.6722], ["O", 0.6968, 0.245, 0.5334], ["Zn", 0.3467, 0.2928, 0.0147], ["O", 0.0528, 0.8699, 0.8845], ["O", 0.1674, 0.4176, 0.2324], ["O", 0.1785, 0.0484, 0.8791], ["O", 0.8026, 0.9225, 0.3933], ["Be", 0.5454, 0.7186, 0.0427], ["Zn", 0.9309, 0.7312, 0.5722], ["O", 0.7982, 0.3422, 0.3696], ["N", 0.5552, 0.4289, 0.8382], ["O", 0.9474, 0.4602, 0.3152], ["O", 0.9049, 0.9615, 0.5755], ["Zn", 0.4713, 0.9522, 0.5078], ["N", 0.3462, 0.2818, 0.3622], ["N", 0.8485, 0.8439, 0.9971], ["Zn", 0.2885, 0.8169, 0.3792], ["N", 0.5075, 0.0912, 0.2528], ["O", 0.703, 0.6477, 0.8544], ["Zn", 0.0983, 0.902, 0.682], ["Zn", 0.6935, 0.8332, 0.3211], ["Zn", 0.1974, 0.2191, 0.4143], ["Zn", 0.0471, 0.7191, 0.3362], ["Be", 0.9448, 0.4755, 0.021], ["O", 0.4977, 0.2375, 0.9429], ["Zn", 0.3239, 0.6736, 0.9834], ["Zn", 0.7414, 0.746, 0.7399], ["O", 0.2931, 0.1766, 0.7349], ["Zn", 0.7718, 0.7073, 0.9767], ["N", 0.4543, 0.375, 0.1222], ["O", 0.1711, 0.8426, 0.2709], ["N", 0.1095, 0.4799, 0.7499], ["Zn", 0.6925, 0.0209, 0.4624], ["Zn", 0.1759, 0.7774, 0.1242], ["Zn", 0.1144, 0.4772, 0.3759], ["Zn", 0.9961, 0.0802, 0.5242], ["O", 0.2961, 0.6991, 0.634], ["O", 0.8403, 0.1121, 0.9635], ["O", 0.256, 0.8866, 0.7353], ["Zn", 0.4747, 0.4463, 0.6956], ["Zn", 0.4311, 0.1404, 0.6483], ["O", 0.5553, 0.2316, 0.6672], ["Zn", 0.691, 0.4516, 0.3316], ["Zn", 0.1048, 0.6286, 0.7365], ["N", 0.4848, 0.8299, 0.0767], ["Be", 0.5118, 0.5002, 0.4698], ["N", 0.8068, 0.665, 0.6261], ["O", 0.9028, 0.2089, 0.5068], ["Zn", 0.3335, 0.3709, 0.4932], ["O", 0.6306, 0.0361, 0.5977], ["Be", 0.5294, 0.6853, 0.3745], ["Zn", 0.8801, 0.1757, 0.8269], ["Be", 0.7981, 0.015, 0.2955], ["N", 0.068, 0.4334, 0.0224], ["Be", 0.8696, 0.4593, 0.4291], ["O", 0.6545, 0.6794, 0.0845], ["O", 0.2557, 0.6364, 0.1171], ["O", 0.9028, 0.0186, 0.2209], ["Zn", 0.3151, 0.0201, 0.8092], ["Zn", 0.5919, 0.9398, 0.0911], ["N", 0.9287, 0.2597, 0.1954], ["Zn", 0.5637, 0.5865, 0.8474], ["N", 0.3337, 0.36, 0.8743], ["Zn", 0.3083, 0.6079, 0.3839]]}, "structure_after_r2scan": {"lattice_angstrom": [[12.19, -0.044, -0.084], [-0.044, 12.393, -0.256], [-0.084, -0.256, 12.586]], "sites_fractional": [["Be", 0.3349, 0.6542, 0.7395], ["Zn", 0.8231, 0.2741, 0.6378], ["Be", 0.4742, 0.3403, 0.8778], ["N", 0.6913, 0.9577, 0.215], ["O", 0.7729, 0.1469, 0.7183], ["O", 0.0634, 0.0263, 0.0445], ["Zn", 0.4618, 0.6827, 0.5929], ["Zn", 0.6573, 0.1531, 0.2305], ["N", 0.3846, 0.0779, 0.5079], ["Zn", 0.6987, 0.4046, 0.804], ["Be", 0.5973, 0.3083, 0.5775], ["N", 0.7077, 0.8927, 0.7652], ["O", 0.9315, 0.6663, 0.2385], ["O", 0.5474, 0.4609, 0.353], ["Zn", 0.4057, 0.107, 0.1393], ["O", 0.4529, 0.8448, 0.6164], ["O", 0.8866, 0.5846, 0.0447], ["Zn", 0.4243, 0.1413, 0.3761], ["Be", 0.3167, 0.2955, 0.7556], ["Be", 0.8661, 0.5705, 0.2861], ["Be", 0.5755, 0.9873, 0.2853], ["O", 0.6455, 0.0333, 0.982], ["Zn", 0.7139, 0.6355, 0.5059], ["Zn", 0.9385, 0.1021, 0.0921], ["Zn", 0.7553, 0.9272, 0.9065], ["Zn", 0.5628, 0.9254, 0.7144], ["O", 0.1138, 0.0478, 0.6273], ["Zn", 0.8161, 0.907, 0.1303], ["O", 0.4703, 0.6306, 0.9818], ["Be", 0.9785, 0.8201, 0.9832], ["N", 0.1539, 0.3602, 0.4831], ["Zn", 0.9753, 0.1519, 0.2966], ["O", 0.3835, 0.5146, 0.478], ["Be", 0.8935, 0.3476, 0.2882], ["O", 0.8001, 0.5638, 0.3977], ["Be", 0.0827, 0.979, 0.9317], ["Zn", 0.1079, 0.9714, 0.3139], ["Zn", 0.0771, 0.3137, 0.9349], ["Zn", 0.4456, 0.3729, 0.2775], ["Be", 0.8966, 0.8954, 0.4684], ["N", 0.2808, 0.198, 0.1104], ["O", 0.4657, 0.0353, 0.7726], ["N", 0.1563, 0.6288, 0.4009], ["Zn", 0.4326, 0.7744, 0.2097], ["Zn", 0.0489, 0.3497, 0.1584], ["Zn", 0.1324, 0.1472, 0.7565], ["O", 0.5597, 0.6345, 0.4834], ["O", 0.0665, 0.7462, 0.6559], ["Zn", 0.1797, 0.5165, 0.1095], ["Zn", 0.1997, 0.8237, 0.8596], ["O", 0.5746, 0.9281, 0.3903], ["Zn", 0.1738, 0.4226, 0.6249], ["Be", 0.3186, 0.8317, 0.6312], ["N", 0.0209, 0.2403, 0.8151], ["N", 0.0877, 0.1007, 0.3908], ["O", 0.5572, 0.423, 0.563], ["O", 0.6287, 0.6947, 0.2972], ["Zn", 0.839, 0.5202, 0.6531], ["Be", 0.9519, 0.6719, 0.119], ["O", 0.2395, 0.8666, 0.5249], ["Zn", 0.5109, 0.0881, 0.9126], ["Zn", 0.2613, 0.2925, 0.2288], ["Zn", 0.5769, 0.2985, 0.0769], ["Zn", 0.2422, 0.034, 0.5394], ["O", 0.4526, 0.612, 0.732], ["Be", 0.8021, 0.506, 0.0965], ["Be", 0.7842, 0.2316, 0.4382], ["O", 0.8428, 0.3962, 0.0523], ["O", 0.2528, 0.6595, 0.8343], ["O", 0.9278, 0.4597, 0.5346], ["Zn", 0.4682, 0.5068, 0.0568], ["O", 0.753, 0.5342, 0.2041], ["O", 0.0327, 0.7462, 0.0659], ["Zn", 0.2336, 0.465, 0.8445], ["Be", 0.7241, 0.129, 0.0172], ["O", 0.3306, 0.3715, 0.6579], ["Be", 0.3807, 0.895, 0.0261], ["N", 0.7073, 0.2251, 0.1088], ["O", 0.3952, 0.0153, 0.0041], ["O", 0.2707, 0.8328, 0.0019], ["Be", 0.6755, 0.6361, 0.1979], ["N", 0.8313, 0.3968, 0.7375], ["N", 0.406, 0.7263, 0.3428], ["Zn", 0.0069, 0.3281, 0.5146], ["Zn", 0.1991, 0.104, 0.0247], ["Zn", 0.9853, 0.3889, 0.7654], ["Be", 0.823, 0.2884, 0.1108], ["Be", 0.6566, 0.1542, 0.6413], ["Zn", 0.1688, 0.697, 0.5378], ["O", 0.9792, 0.8048, 0.4519], ["O", 0.7603, 0.1261, 0.3579], ["Zn", 0.7852, 0.9868, 0.6742], ["O", 0.6975, 0.2433, 0.533], ["Zn", 0.3468, 0.2955, 0.0136], ["O", 0.0492, 0.8654, 0.8916], ["O", 0.1722, 0.421, 0.2343], ["O", 0.1738, 0.0465, 0.8771], ["O", 0.8059, 0.9224, 0.3893], ["Be", 0.5421, 0.7169, 0.0472], ["Zn", 0.9294, 0.728, 0.5697], ["O", 0.8028, 0.3423, 0.3725], ["N", 0.5559, 0.4289, 0.8365], ["O", 0.9485, 0.4608, 0.3108], ["O", 0.9014, 0.9642, 0.5736], ["Zn", 0.4756, 0.9504, 0.5073], ["N", 0.3459, 0.2787, 0.3619], ["N", 0.8463, 0.8413, 0.9984], ["Zn", 0.2789, 0.8105, 0.3841], ["N", 0.5076, 0.0917, 0.253], ["O", 0.7017, 0.6493, 0.853], ["Zn", 0.1101, 0.8966, 0.6544], ["Zn", 0.692, 0.8329, 0.315], ["Zn", 0.1966, 0.2182, 0.4123], ["Zn", 0.0461, 0.7189, 0.3357], ["Be", 0.9439, 0.471, 0.0226], ["O", 0.5014, 0.2401, 0.9442], ["Zn", 0.3181, 0.6778, 0.9787], ["Zn", 0.7398, 0.7445, 0.7416], ["O", 0.2912, 0.1755, 0.7341], ["Zn", 0.7696, 0.7035, 0.9796], ["N", 0.452, 0.3824, 0.1243], ["O", 0.1647, 0.8412, 0.2716], ["N", 0.1105, 0.4841, 0.7518], ["Zn", 0.6965, 0.024, 0.4615], ["Zn", 0.1755, 0.7795, 0.1233], ["Zn", 0.1156, 0.4767, 0.3777], ["Zn", 0.9944, 0.0813, 0.5248], ["O", 0.2984, 0.6995, 0.6322], ["O", 0.8409, 0.1205, 0.9702], ["O", 0.2583, 0.8876, 0.7336], ["Zn", 0.4757, 0.4456, 0.696], ["Zn", 0.4309, 0.1396, 0.6487], ["O", 0.5568, 0.233, 0.6655], ["Zn", 0.6936, 0.4497, 0.329], ["Zn", 0.1065, 0.6336, 0.7419], ["N", 0.4808, 0.8285, 0.0827], ["Be", 0.5128, 0.4978, 0.4707], ["N", 0.805, 0.665, 0.6262], ["O", 0.9049, 0.2129, 0.5122], ["Zn", 0.3336, 0.3691, 0.4948], ["O", 0.6327, 0.0338, 0.5955], ["Be", 0.5291, 0.6842, 0.3736], ["Zn", 0.8778, 0.1741, 0.8344], ["Be", 0.8015, 0.0123, 0.296], ["N", 0.07, 0.4331, 0.0284], ["Be", 0.8758, 0.4667, 0.4254], ["O", 0.6522, 0.6736, 0.0867], ["O", 0.2627, 0.6407, 0.1151], ["O", 0.9088, 0.0162, 0.2233], ["Zn", 0.3135, 0.0245, 0.8054], ["Zn", 0.5896, 0.9418, 0.0918], ["N", 0.9302, 0.2572, 0.1949], ["Zn", 0.5598, 0.5866, 0.8501], ["N", 0.3343, 0.3583, 0.8747], ["Zn", 0.3123, 0.6032, 0.3808]]}, "run_times": ["r²SCAN and HSE06 on the channel's crystal in our DFT code (8 atoms): 44 s on 16 vCPUs (Intel Xeon).", "melt, quench and vibrations of the glass with PET-MAD, 6 runs (155 atoms): 3,499 to 4,395 s each on 4 vCPUs (AMD EPYC, Intel Xeon).", "r²SCAN relaxation of the glass in our DFT code, 6 runs (155 atoms): 260 to 1,601 s each on 16 vCPUs (AMD EPYC, Intel Xeon).", "levels of the glass in our DFT code, once with HSE06 and twice with dielectric-dependent PBE0, 6 runs (155 atoms): 581 to 1,586 s each on 16 vCPUs (AMD EPYC, Intel Xeon).", "melt and quench of the insulator on the channel with PET-MAD, 10 runs (289 atoms): 755 to 1,729 s each on 16 vCPUs (AMD EPYC, Intel Xeon).", "r²SCAN relaxation of the stack in our DFT code, 10 runs (289 atoms): 362 to 996 s each on 16 vCPUs (AMD EPYC, Intel Xeon)."]}